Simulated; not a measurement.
{"formula": "Rb3Fe2I8", "space_group": "P1", "property": "altermagnetism and spin splitting", "method": {"name": "r²SCAN+U+rVV10 (U = 2.5 eV on Fe)", "program": "dft", "known_error": "Its classing of a given order agreed with a second analysis for all 137 antiferromagnets in our tests, so it is as sure as the calculated order and structure."}, "notes": ["These values belong to the calculated collinear order, which may well not be the real one, and another order would have others.", "The values leave out spin–orbit coupling.", "The remaining notes are on the crystal's structure and ground state.", "In our tests on five chlorides and bromides, the gap in r²SCAN with a U was up to 1.5 eV too narrow.", "r²SCAN+U+rVV10 can choose the wrong magnetic order, or give one to a crystal that really has none.", "With a U, an order of the d orbitals can distort a crystal far more than it really does."], "values": {"is_altermagnet": false, "largest_spin_moment_within_a_sphere_μB": 3.82}, "structure": {"cell": {"a": 8.082, "b": 8.134, "c": 10.903, "alpha": 69.17, "beta": 70.47, "gamma": 60.49}, "sites": [["Rb", "1a", 0, 0, 0], ["Rb", "1a", 0.1323, 0.1648, 0.4206], ["Rb", "1a", 0.3883, 0.4008, 0.7846], ["Fe", "1a", 0.6133, 0.5996, 0.1773], ["Fe", "1a", 0.779, 0.7871, 0.6166], ["I", "1a", 0.4059, 0.8669, 0.7018], ["I", "1a", 0.4275, 0.968, 0.097], ["I", "1a", 0.4956, 0.4182, 0.1016], ["I", "1a", 0.5719, 0.5099, 0.4297], ["I", "1a", 0.8446, 0.9813, 0.732], ["I", "1a", 0.9064, 0.8865, 0.3562], ["I", "1a", 0.9776, 0.499, 0.0827], ["I", "1a", 0.9871, 0.4098, 0.6987]], "relaxed_in": "r²SCAN+U+rVV10 (U = 2.5 eV on Fe)", "starting_structure": "a calculated one from the Alexandria database"}, "ground_state": {"method": "r²SCAN+U+rVV10", "program": "dft", "energy_above_hull_meV_per_atom": 46, "magnetic_order": "antiferromagnetic"}, "notes_on_the_results": {"notes": ["In the calculated order, spins are opposed in all of the Fe1–Fe2 pairs at 5.60 Å and in all at 6.21 Å. An element's sites are numbered as they come in the structure. The real crystal's pattern can be another.", "It isn't an altermagnet, since a translation takes one spin's atoms to the other's, which makes the two spins' bands the same at every k-point. None of the orders that were searched is one.", "The remaining notes are on the crystal's structure and ground state.", "The crystal's relaxation began in space group R-3m with 13 atoms in the primitive cell, and didn't keep that symmetry."]}}